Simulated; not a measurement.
{"formula": "I", "space_group": "Cmce", "property": "sound speeds, the Debye temperature, and rough estimates of the thermal conductivity", "method": {"name": "Christoffel's equation for sound, starting from the crystal as relaxed in OFR2", "program": "VASP 6.6.1", "run_in": "OFR2", "by_quantity": ["Debye temperature, longitudinal speed of sound, transverse speed of sound: OFR2, from the elastic constants"], "in_general": "The elastic constants, from strained cells in the ground state's own method, give the speeds and the Debye temperature. Cahill's model gives the conductivity of a glass, and Slack's formula a rough one for the crystal, with no scattering calculated and the anharmonicity guessed from Poisson's ratio. In our test on 51 measured crystals, with r²SCAN's elastic constants, Slack's was typically off by a factor of 2.6, either way. The ground state's own program gives the stresses. Our own scripts fit the elastic constants to them, and apply the published formulas."}, "caution": "Some of these results are doubtful; see the notes after them.", "structure": {"cell": {"a": 7.453, "b": 4.477, "c": 9.717}, "sites": [["I", "8f", 0, 0.1631, 0.1217]], "relaxed_in": "OFR2", "starting_structure": "a measured one from the Crystallography Open Database"}, "values": {"longitudinal_sound_speed_of_a_polycrystal_in_km/s": 2.14, "shear_sound_speed_of_a_polycrystal_in_km/s": 1.27, "Debye_mean_of_the_sound_speeds_in_km/s": 1.23, "highest_sound_speed_in_any_direction_in_km/s": 3.37, "lowest_sound_speed_in_any_direction_in_km/s": 0.73, "acoustic_impedance_of_a_polycrystal_in_MRayl": 11.1, "Debye_temperature_from_the_elastic_constants_in_K": 106, "least_lattice_thermal_conductivity_at_300_K_by_Cahill's_model_in_W/(m_K)": 0.22, "lattice_thermal_conductivity_at_300_K_by_Slack's_formula_in_W/(m_K)": 1.1}, "notes_on_the_results": {"notes": ["Sound, from the elastic constants by VASP's OFR2: in a polycrystal 2.14 km/s lengthwise and 1.27 in shear, from a bulk modulus of 12.7 GPa, a shear modulus of 8.3 GPa and a density of 5.20 g/cm³. Its acoustic impedance is 11.1 MRayl.", "The three waves' speeds in km/s are 1.64, 1.03 and 0.73 along a; 2.36, 2.14 and 1.03 along b; 2.98, 2.36 and 0.73 along c. Over all directions they range from 0.73 to 3.37.", "Debye temperature: 106 K, from a mean speed of 1.23 km/s, which is over the single crystal's directions and weights the slowest waves most.", "Cahill's model gives 0.22 W/(m K) at 300 K for the conductivity that its lattice would have as a glass, which is roughly the least that it could have.", "Slack's formula gives 1.1 W/(m K) at 300 K, for 4 atoms in the primitive cell and a Grüneisen parameter of 1.41, which is only guessed from Poisson's ratio, 0.23. No scattering of phonons was calculated.", "Its strongest bonds join up in one direction at most, so the forces between its chains, molecules, ions or lone atoms set most of its speeds. Vibrations, which are left out, would soften those forces. Cahill's model counts every atom, and so can be too high for a crystal of stiff molecules. OFR2 has no long-range dispersion forces, so any speed that rests on contacts between neutral layers, chains or molecules is unsure."], "on_the_method": {"caveats": ["Its strongest bonds join up in one direction at most, so the forces between its chains, molecules, ions or lone atoms set most of its speeds. Vibrations, which are left out, would soften those forces. Cahill's model counts every atom, and so can be too high for a crystal of stiff molecules. OFR2 has no long-range dispersion forces, so any speed that rests on contacts between neutral layers, chains or molecules is unsure."]}}, "run_times": {"this_calculation": ["The learned potential PET-OMat, finite-difference Hessian to precondition DFT's relaxation, 7 runs (4 atoms): 10 to 14 s each on 4 vCPUs (Intel Xeon), summing to 83 s.", "VASP, OFR2 relaxation in a fixed cell for the elastic constants, 7 runs (4 atoms, 147 k-points): from 53 s (2 steps) to 1.9 min (3 steps) on 16 vCPUs, summing to 11 min.", "Together these used 2.9 vCPU-hours."]}}